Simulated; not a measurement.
{"material": "monolayer PdSe₂ on Sn(101)", "family": "contacts to monolayer semiconductors", "design": {"channel": "PdSe2", "contact": "Sn", "face": "(101)"}, "system": "monolayer PdSe₂ on Sn(101)", "channel": "PdSe₂", "contact": "Sn", "contact_structure": "white tin", "contact_face": "(101)", "method": "One unstrained sheet on a slab of the contact, relaxed in r²SCAN+rVV10 by our DFT code, with 0.1 eV of Gaussian smearing, from a structure that the learned potential PET-MAD had chosen and relaxed. The free sheet's HSE06 band edges, with spin–orbit shifts from r²SCAN in VASP, are placed by the electrostatic potential at the sheet's innermost atoms. The values are the cells' weighted mean.", "check_against_measurements": {"summary": "Against published spectra of 18 monolayers on clean conductors (such as those of Bruix et al.), hole barriers were 0.20 eV off (root mean square, and 0.64 at worst), and the change from one channel to another 0.13 eV off, while three monolayer transistors' electron barriers (Xing et al. and Liu et al.) were 0.16 to 0.63 eV under the calculated ones. The change from one contact to another is much less sure: in those spectra it was 0.23 eV off, no better than predicting no change (0.20), and in devices, mostly of thicker flakes that were calculated as one sheet, it was 0.34 eV off against 0.42, a gain that rests on one laboratory's series, with only 5 of 14 large calculated changes measured at half their size or more. One more measured contact gave no result, as its relaxation didn't settle. A later comparison, with one spectrum each of MoSSe, WSSe, PtTe₂, phosphorene, arsenene and PbI₂ (such as that of Sakano et al.), was worse: their hole barriers were 0.38 eV off (0.73 for phosphorene), and a change of channel 0.41 eV, against 0.73 for predicting none. Beyond those, only the dichalcogenides of Mo and W, PtSe₂, InSe and GaSe were compared. The other properties, the metallic compounds and most of the other contacts weren't.", "properties": {"electron barrier": {"bar": "missed, with an error of 0.23 eV in a change of contact in spectra, against 0.20 for predicting no change, though it met the bar in devices and, over all the spectra, for a change of channel", "least_change_taken_as_resolved": "0.45 eV"}, "hole barrier": {"bar": "missed, with an error of 0.23 eV in a change of contact in spectra, against 0.20 for predicting no change, though it met the bar in devices and, over all the spectra, for a change of channel", "least_change_taken_as_resolved": "0.45 eV"}}, "failed": {"a barrier's change between two contacts, against spectra": "an error in a change of 0.23 eV, against a bar of 0.40 and 0.20 for predicting no change, though it beat that against devices"}}, "limits": "This is an ideal, clean and static contact to an undoped sheet, unlike a metal that is evaporated straight onto one. The free sheet's edges are moved rigidly, which leaves out the contact's screening of the gap and the mixing of their states. Barriers read from transistors can be far lower. Only pure Fe, Co and Ni have spin, and no charge density wave is looked for, though a contact's free top layer can relax into one. The sheet can shift one thin slab's work function by up to about 0.3 eV.", "caution": "Some of these results are doubtful; see the notes after them.", "definitions": "The electron barrier is the sheet's conduction edge less the Fermi level, and the hole barrier the Fermi level less its valence edge. The spacing is between the two facing planes of atoms. The work of separation parts the two without letting either relax.", "free_sheet": {"structure": "pentagonal", "lattice_A": [5.642, 5.847], "ionisation_energy_eV": 5.971, "electron_affinity_eV": 3.726}, "values": {"electron_barrier_eV": 0.66, "hole_barrier_eV": 1.585, "work_function_of_slab_underside_eV": 4.215, "vacuum_level_change_on_adding_sheet_eV": 0.319, "rigid_work_of_separation_J_per_m2": 0.555, "spacing_between_outer_planes_A": 2.601}, "cells": [{"contact_thickness": "8 planes", "contact_strains": [0.0172, -0.001], "area_A2": 197.9, "weight": 0.5, "values": {"electron_barrier_eV": 0.695, "hole_barrier_eV": 1.55, "work_function_of_slab_underside_eV": 4.26, "vacuum_level_change_on_adding_sheet_eV": 0.312, "rigid_work_of_separation_J_per_m2": 0.559, "spacing_between_outer_planes_A": 2.615}, "largest_force_eV_per_A": 0.025, "structure_from_learned_potential": {"cell_A": [[0.0, 5.847, 0.0], [-33.849, 0.0, 0.0], [0.0, 0.0, 27.17]], "symbols": ["Se", "Se", "Pd", "Pd", "Se", "Se", "Se", "Se", "Pd", "Pd", "Se", "Se", "Se", "Se", "Pd", "Pd", "Se", "Se", "Se", "Se", "Pd", "Pd", "Se", "Se", "Se", "Se", "Pd", "Pd", "Se", "Se", "Se", "Se", "Pd", "Pd", "Se", "Se", "Sn", "Sn", "Sn", "Sn", "Sn", "Sn", "Sn", "Sn", "Sn", "Sn", "Sn", "Sn", "Sn", "Sn", "Sn", "Sn", "Sn", "Sn", "Sn", "Sn", "Sn", "Sn", "Sn", "Sn", "Sn", "Sn", "Sn", "Sn", "Sn", "Sn", "Sn", "Sn", "Sn", "Sn", "Sn", "Sn", "Sn", "Sn", "Sn", "Sn", "Sn", "Sn", "Sn", "Sn", "Sn", "Sn", "Sn", "Sn", "Sn", "Sn", "Sn", "Sn", "Sn", "Sn", "Sn", "Sn", "Sn", "Sn", "Sn", "Sn", "Sn", "Sn", "Sn", "Sn", "Sn", "Sn", "Sn", "Sn", "Sn", "Sn", "Sn", "Sn", "Sn", "Sn", "Sn", "Sn", "Sn", "Sn", "Sn", "Sn"], "positions_A": [[-33.821, 4.798, 19.987], [-32.181, 7.713, 19.958], [-31.656, 5.504, 19.07], [-28.829, 8.42, 18.891], [-31.105, 9.097, 18.317], [-29.485, 6.168, 18.159], [-28.214, 4.803, 19.659], [-26.611, 7.706, 19.647], [-26.044, 5.499, 18.754], [-23.126, 8.441, 18.657], [-25.436, 9.074, 18.072], [-23.793, 6.173, 18.085], [-22.453, 4.791, 19.484], [-20.909, 7.724, 19.457], [-20.257, 5.517, 18.637], [-17.34, 8.436, 18.762], [-19.58, 9.099, 18.035], [-17.937, 6.159, 18.143], [-16.781, 4.783, 19.707], [-15.193, 7.743, 19.722], [-14.549, 5.513, 19.003], [-11.722, 8.425, 19.282], [-13.839, 9.121, 18.328], [-12.258, 6.173, 18.484], [-11.212, 4.804, 20.154], [-9.546, 7.727, 20.17], [-9.02, 5.489, 19.323], [-6.192, 8.425, 19.16], [-8.462, 9.086, 18.534], [-6.848, 6.183, 18.484], [-5.585, 4.794, 19.954], [-3.988, 7.713, 19.951], [-3.395, 5.497, 19.13], [-0.546, 8.404, 19.19], [-2.757, 9.099, 18.459], [-1.147, 6.16, 18.42], [0.202, -0.007, 15.62], [-3.178, 2.906, 15.598], [-6.528, -0.02, 15.6], [-9.933, 2.916, 15.684], [-13.28, 0.001, 15.499], [-16.742, 2.919, 15.69], [-20.18, 0.016, 15.578], [-23.366, 2.934, 15.606], [-26.835, -0.003, 15.752], [-30.22, 2.927, 15.502], [-3.612, -0.016, 15.203], [-7.013, 2.904, 15.128], [-10.327, -0.01, 15.178], [-13.81, 2.92, 15.227], [-17.199, -0.011, 15.137], [-20.471, 2.931, 15.135], [-23.925, 0.002, 15.109], [-27.285, 2.919, 15.158], [-30.717, 0.006, 15.144], [-0.264, 2.915, 15.145], [-1.534, 5.845, 12.92], [-4.919, 2.922, 12.92], [-8.304, 5.845, 12.92], [-11.688, 2.922, 12.92], [-15.073, 5.845, 12.92], [-18.458, 2.922, 12.92], [-21.843, 5.845, 12.92], [-25.228, 2.922, 12.92], [-28.613, 5.845, 12.92], [-31.998, 2.922, 12.92], [-5.302, 5.846, 12.473], [-8.688, 2.922, 12.473], [-12.072, 5.846, 12.473], [-15.457, 2.922, 12.473], [-18.842, 5.846, 12.473], [-22.227, 2.922, 12.473], [-25.612, 5.846, 12.473], [-28.997, 2.922, 12.473], [-32.382, 5.846, 12.473], [-1.918, 2.922, 12.473], [-3.067, 5.844, 10.09], [-6.452, 2.921, 10.09], [-9.837, 5.844, 10.09], [-13.222, 2.921, 10.09], [-16.607, 5.844, 10.09], [-19.992, 2.921, 10.09], [-23.377, 5.844, 10.09], [-26.762, 2.921, 10.09], [-30.147, 5.844, 10.09], [-33.532, 2.921, 10.09], [-6.836, 5.845, 9.634], [-10.221, 2.921, 9.634], [-13.606, 5.845, 9.634], [-16.991, 2.921, 9.634], [-20.376, 5.845, 9.634], [-23.761, 2.921, 9.634], [-27.146, 5.845, 9.634], [-30.531, 2.921, 9.634], [-0.066, 5.845, 9.634], [-3.451, 2.921, 9.634], [-4.601, 5.843, 7.438], [-7.986, 2.92, 7.438], [-11.371, 5.843, 7.438], [-14.756, 2.92, 7.438], [-18.141, 5.843, 7.438], [-21.526, 2.92, 7.438], [-24.911, 5.843, 7.438], [-28.296, 2.92, 7.438], [-31.68, 5.843, 7.438], [-1.216, 2.92, 7.438], [-8.37, 5.844, 7.0], [-11.755, 2.92, 7.0], [-15.14, 5.844, 7.0], [-18.525, 2.92, 7.0], [-21.91, 5.844, 7.0], [-25.295, 2.92, 7.0], [-28.68, 5.844, 7.0], [-32.064, 2.92, 7.0], [-1.6, 5.844, 7.0], [-4.985, 2.92, 7.0]]}, "structure_after_dft": {"cell_A": [[0.0, 5.847, 0.0], [-33.849, 0.0, 0.0], [0.0, 0.0, 27.17]], "symbols": ["Se", "Se", "Pd", "Pd", "Se", "Se", "Se", "Se", "Pd", "Pd", "Se", "Se", "Se", "Se", "Pd", "Pd", "Se", "Se", "Se", "Se", "Pd", "Pd", "Se", "Se", "Se", "Se", "Pd", "Pd", "Se", "Se", "Se", "Se", "Pd", "Pd", "Se", "Se", "Sn", "Sn", "Sn", "Sn", "Sn", "Sn", "Sn", "Sn", "Sn", "Sn", "Sn", "Sn", "Sn", "Sn", "Sn", "Sn", "Sn", "Sn", "Sn", "Sn", "Sn", "Sn", "Sn", "Sn", "Sn", "Sn", "Sn", "Sn", "Sn", "Sn", "Sn", "Sn", "Sn", "Sn", "Sn", "Sn", "Sn", "Sn", "Sn", "Sn", "Sn", "Sn", "Sn", "Sn", "Sn", "Sn", "Sn", "Sn", "Sn", "Sn", "Sn", "Sn", "Sn", "Sn", "Sn", "Sn", "Sn", "Sn", "Sn", "Sn", "Sn", "Sn", "Sn", "Sn", "Sn", "Sn", "Sn", "Sn", "Sn", "Sn", "Sn", "Sn", "Sn", "Sn", "Sn", "Sn", "Sn", "Sn", "Sn", "Sn"], "positions_A": [[-33.883, 4.653, 19.79], [-32.338, 7.57, 19.844], [-31.728, 5.408, 18.91], [-28.881, 8.325, 18.759], [-31.168, 9.002, 18.201], [-29.532, 6.081, 18.064], [-28.227, 4.675, 19.571], [-26.698, 7.591, 19.556], [-26.067, 5.418, 18.651], [-23.122, 8.374, 18.607], [-25.433, 9.0, 17.994], [-23.778, 6.096, 18.049], [-22.423, 4.688, 19.501], [-20.928, 7.621, 19.43], [-20.265, 5.448, 18.551], [-17.27, 8.386, 18.525], [-19.591, 9.021, 17.97], [-17.924, 6.089, 18.034], [-16.567, 4.677, 19.494], [-15.128, 7.602, 19.465], [-14.382, 5.429, 18.661], [-11.639, 8.315, 19.353], [-13.648, 9.001, 18.188], [-12.007, 6.06, 18.488], [-11.205, 4.674, 20.327], [-9.525, 7.598, 20.363], [-9.009, 5.375, 19.492], [-6.225, 8.311, 19.264], [-8.495, 8.976, 18.675], [-6.866, 6.063, 18.593], [-5.574, 4.649, 20.086], [-4.026, 7.562, 20.028], [-3.473, 5.386, 19.091], [-0.644, 8.297, 18.963], [-2.917, 8.975, 18.39], [-1.268, 6.051, 18.266], [0.147, -0.037, 15.578], [-3.226, 2.892, 15.509], [-6.698, -0.028, 15.657], [-10.051, 2.926, 15.624], [-13.641, -0.004, 15.694], [-16.796, 2.915, 15.681], [-20.316, 0.015, 15.659], [-23.455, 2.949, 15.599], [-26.915, -0.027, 15.798], [-30.258, 2.961, 15.474], [-3.831, -0.023, 15.19], [-7.148, 2.9, 15.17], [-10.679, 0.001, 15.169], [-13.912, 2.921, 15.147], [-17.351, -0.021, 15.132], [-20.596, 2.936, 15.108], [-24.043, 0.02, 15.099], [-27.362, 2.896, 15.15], [-30.816, 0.046, 15.141], [-0.336, 2.891, 15.204], [-1.534, 5.845, 12.965], [-4.919, 2.922, 12.965], [-8.304, 5.845, 12.965], [-11.688, 2.922, 12.965], [-15.073, 5.845, 12.965], [-18.458, 2.922, 12.965], [-21.843, 5.845, 12.965], [-25.228, 2.922, 12.965], [-28.613, 5.845, 12.965], [-31.998, 2.922, 12.965], [-5.302, 5.846, 12.457], [-8.688, 2.922, 12.457], [-12.072, 5.846, 12.457], [-15.457, 2.922, 12.457], [-18.842, 5.846, 12.457], [-22.227, 2.922, 12.457], [-25.612, 5.846, 12.457], [-28.997, 2.922, 12.457], [-32.382, 5.846, 12.457], [-1.918, 2.922, 12.457], [-3.067, 5.844, 10.168], [-6.452, 2.921, 10.168], [-9.837, 5.844, 10.168], [-13.222, 2.921, 10.168], [-16.607, 5.844, 10.168], [-19.992, 2.921, 10.168], [-23.377, 5.844, 10.168], [-26.762, 2.921, 10.168], [-30.147, 5.844, 10.168], [-33.532, 2.921, 10.168], [-6.836, 5.845, 9.645], [-10.221, 2.921, 9.645], [-13.606, 5.845, 9.645], [-16.991, 2.921, 9.645], [-20.376, 5.845, 9.645], [-23.761, 2.921, 9.645], [-27.146, 5.845, 9.645], [-30.531, 2.921, 9.645], [-0.066, 5.845, 9.645], [-3.451, 2.921, 9.645], [-4.601, 5.843, 7.509], [-7.986, 2.92, 7.509], [-11.371, 5.843, 7.509], [-14.756, 2.92, 7.509], [-18.141, 5.843, 7.509], [-21.526, 2.92, 7.509], [-24.911, 5.843, 7.509], [-28.296, 2.92, 7.509], [-31.68, 5.843, 7.509], [-1.216, 2.92, 7.509], [-8.37, 5.844, 7.034], [-11.755, 2.92, 7.034], [-15.14, 5.844, 7.034], [-18.525, 2.92, 7.034], [-21.91, 5.844, 7.034], [-25.295, 2.92, 7.034], [-28.68, 5.844, 7.034], [-32.064, 2.92, 7.034], [-1.6, 5.844, 7.034], [-4.985, 2.92, 7.034]]}}, {"contact_thickness": "10 planes", "contact_strains": [0.0172, -0.001], "area_A2": 197.9, "weight": 0.5, "values": {"electron_barrier_eV": 0.625, "hole_barrier_eV": 1.62, "work_function_of_slab_underside_eV": 4.171, "vacuum_level_change_on_adding_sheet_eV": 0.326, "rigid_work_of_separation_J_per_m2": 0.551, "spacing_between_outer_planes_A": 2.587}, "largest_force_eV_per_A": 0.031, "structure_from_learned_potential": {"cell_A": [[0.0, 5.847, 0.0], [-33.849, 0.0, 0.0], [0.0, 0.0, 29.923]], "symbols": ["Se", "Se", "Pd", "Pd", "Se", "Se", "Se", "Se", "Pd", "Pd", "Se", "Se", "Se", "Se", "Pd", "Pd", "Se", "Se", "Se", "Se", "Pd", "Pd", "Se", "Se", "Se", "Se", "Pd", "Pd", "Se", "Se", "Se", "Se", "Pd", "Pd", "Se", "Se", "Sn", "Sn", "Sn", "Sn", "Sn", "Sn", "Sn", "Sn", "Sn", "Sn", "Sn", "Sn", "Sn", "Sn", "Sn", "Sn", "Sn", "Sn", "Sn", "Sn", "Sn", "Sn", "Sn", "Sn", "Sn", "Sn", "Sn", "Sn", "Sn", "Sn", "Sn", "Sn", "Sn", "Sn", "Sn", "Sn", "Sn", "Sn", "Sn", "Sn", "Sn", "Sn", "Sn", "Sn", "Sn", "Sn", "Sn", "Sn", "Sn", "Sn", "Sn", "Sn", "Sn", "Sn", "Sn", "Sn", "Sn", "Sn", "Sn", "Sn", "Sn", "Sn", "Sn", "Sn", "Sn", "Sn", "Sn", "Sn", "Sn", "Sn", "Sn", "Sn", "Sn", "Sn", "Sn", "Sn", "Sn", "Sn", "Sn", "Sn", "Sn", "Sn", "Sn", "Sn", "Sn", "Sn", "Sn", "Sn", "Sn", "Sn", "Sn", "Sn", "Sn", "Sn", "Sn", "Sn", "Sn", "Sn", "Sn", "Sn"], "positions_A": [[-32.641, -1.038, 22.781], [-31.043, 1.882, 22.778], [-30.454, -0.334, 21.952], [-27.609, 2.572, 21.984], [-29.825, 3.268, 21.273], [-28.215, 0.327, 21.221], [-27.032, -1.036, 22.784], [-25.394, 1.878, 22.74], [-24.879, -0.328, 21.845], [-22.059, 2.584, 21.663], [-24.332, 3.267, 21.091], [-22.712, 0.332, 20.914], [-21.455, -1.031, 22.437], [-19.846, 1.874, 22.426], [-19.285, -0.333, 21.531], [-16.37, 2.604, 21.414], [-18.684, 3.242, 20.834], [-17.037, 0.336, 20.84], [-15.694, -1.047, 22.242], [-14.155, 1.885, 22.223], [-13.494, -0.319, 21.403], [-10.561, 2.604, 21.516], [-12.813, 3.261, 20.806], [-11.17, 0.324, 20.918], [-9.984, -1.052, 22.458], [-8.402, 1.908, 22.447], [-7.761, -0.317, 21.715], [-4.927, 2.603, 21.997], [-7.05, 3.288, 21.046], [-5.464, 0.348, 21.215], [-4.426, -1.024, 22.886], [-2.765, 1.904, 22.924], [-2.225, -0.333, 22.086], [0.61, 2.596, 21.97], [-1.65, 3.264, 21.309], [-0.036, 0.355, 21.29], [0.166, -0.023, 18.416], [-3.254, 2.914, 18.597], [-6.589, -0.008, 18.324], [-10.033, 2.917, 18.491], [-13.463, 0.018, 18.4], [-16.648, 2.933, 18.39], [-20.136, -0.002, 18.589], [-23.493, 2.925, 18.291], [-26.95, -0.003, 18.432], [-30.327, 2.909, 18.437], [-3.647, -0.014, 17.912], [-7.115, 2.909, 17.971], [-10.517, -0.014, 17.886], [-13.762, 2.934, 17.913], [-17.249, 0.001, 17.864], [-20.565, 2.923, 17.929], [-24.028, 0.005, 17.904], [-27.444, 2.917, 17.877], [-30.785, -0.016, 17.934], [-0.368, 2.898, 17.854], [-1.534, 5.845, 15.752], [-4.919, 2.922, 15.752], [-8.304, 5.845, 15.752], [-11.688, 2.922, 15.752], [-15.073, 5.845, 15.752], [-18.458, 2.922, 15.752], [-21.843, 5.845, 15.752], [-25.228, 2.922, 15.752], [-28.613, 5.845, 15.752], [-31.998, 2.922, 15.752], [-5.302, 5.846, 15.186], [-8.688, 2.922, 15.186], [-12.072, 5.846, 15.186], [-15.457, 2.922, 15.186], [-18.842, 5.846, 15.186], [-22.227, 2.922, 15.186], [-25.612, 5.846, 15.186], [-28.997, 2.922, 15.186], [-32.382, 5.846, 15.186], [-1.918, 2.922, 15.186], [-3.067, 5.844, 12.992], [-6.452, 2.921, 12.992], [-9.837, 5.844, 12.992], [-13.222, 2.921, 12.992], [-16.607, 5.844, 12.992], [-19.992, 2.921, 12.992], [-23.377, 5.844, 12.992], [-26.762, 2.921, 12.992], [-30.147, 5.844, 12.992], [-33.532, 2.921, 12.992], [-6.836, 5.845, 12.406], [-10.221, 2.921, 12.406], [-13.606, 5.845, 12.406], [-16.991, 2.921, 12.406], [-20.376, 5.845, 12.406], [-23.761, 2.921, 12.406], [-27.146, 5.845, 12.406], [-30.531, 2.921, 12.406], [-0.066, 5.845, 12.406], [-3.451, 2.921, 12.406], [-4.601, 5.843, 10.141], [-7.986, 2.92, 10.141], [-11.371, 5.843, 10.141], [-14.756, 2.92, 10.141], [-18.141, 5.843, 10.141], [-21.526, 2.92, 10.141], [-24.911, 5.843, 10.141], [-28.296, 2.92, 10.141], [-31.68, 5.843, 10.141], [-1.216, 2.92, 10.141], [-8.37, 5.844, 9.626], [-11.755, 2.92, 9.626], [-15.14, 5.844, 9.626], [-18.525, 2.92, 9.626], [-21.91, 5.844, 9.626], [-25.295, 2.92, 9.626], [-28.68, 5.844, 9.626], [-32.064, 2.92, 9.626], [-1.6, 5.844, 9.626], [-4.985, 2.92, 9.626], [-6.135, 5.842, 7.474], [-9.52, 2.919, 7.474], [-12.905, 5.842, 7.474], [-16.29, 2.919, 7.474], [-19.674, 5.842, 7.474], [-23.059, 2.919, 7.474], [-26.444, 5.842, 7.474], [-29.829, 2.919, 7.474], [-33.214, 5.842, 7.474], [-2.75, 2.919, 7.474], [-9.904, 5.842, 7.0], [-13.288, 2.919, 7.0], [-16.674, 5.842, 7.0], [-20.058, 2.919, 7.0], [-23.443, 5.842, 7.0], [-26.828, 2.919, 7.0], [-30.213, 5.842, 7.0], [-33.598, 2.919, 7.0], [-3.134, 5.842, 7.0], [-6.519, 2.919, 7.0]]}, "structure_after_dft": {"cell_A": [[0.0, 5.847, 0.0], [-33.849, 0.0, 0.0], [0.0, 0.0, 29.923]], "symbols": ["Se", "Se", "Pd", "Pd", "Se", "Se", "Se", "Se", "Pd", "Pd", "Se", "Se", "Se", "Se", "Pd", "Pd", "Se", "Se", "Se", "Se", "Pd", "Pd", "Se", "Se", "Se", "Se", "Pd", "Pd", "Se", "Se", "Se", "Se", "Pd", "Pd", "Se", "Se", "Sn", "Sn", "Sn", "Sn", "Sn", "Sn", "Sn", "Sn", "Sn", "Sn", "Sn", "Sn", "Sn", "Sn", "Sn", "Sn", "Sn", "Sn", "Sn", "Sn", "Sn", "Sn", "Sn", "Sn", "Sn", "Sn", "Sn", "Sn", "Sn", "Sn", "Sn", "Sn", "Sn", "Sn", "Sn", "Sn", "Sn", "Sn", "Sn", "Sn", "Sn", "Sn", "Sn", "Sn", "Sn", "Sn", "Sn", "Sn", "Sn", "Sn", "Sn", "Sn", "Sn", "Sn", "Sn", "Sn", "Sn", "Sn", "Sn", "Sn", "Sn", "Sn", "Sn", "Sn", "Sn", "Sn", "Sn", "Sn", "Sn", "Sn", "Sn", "Sn", "Sn", "Sn", "Sn", "Sn", "Sn", "Sn", "Sn", "Sn", "Sn", "Sn", "Sn", "Sn", "Sn", "Sn", "Sn", "Sn", "Sn", "Sn", "Sn", "Sn", "Sn", "Sn", "Sn", "Sn", "Sn", "Sn", "Sn", "Sn"], "positions_A": [[-32.635, -1.079, 22.776], [-31.045, 1.824, 22.751], [-30.493, -0.363, 21.847], [-27.658, 2.535, 21.753], [-29.914, 3.23, 21.152], [-28.287, 0.294, 21.037], [-27.047, -1.105, 22.57], [-25.482, 1.8, 22.583], [-24.91, -0.367, 21.642], [-22.082, 2.546, 21.437], [-24.374, 3.232, 20.898], [-22.732, 0.301, 20.741], [-21.422, -1.114, 22.263], [-19.905, 1.799, 22.251], [-19.258, -0.374, 21.354], [-16.329, 2.574, 21.366], [-18.616, 3.21, 20.694], [-16.964, 0.302, 20.778], [-15.654, -1.105, 22.259], [-14.148, 1.828, 22.222], [-13.483, -0.343, 21.331], [-10.525, 2.595, 21.392], [-12.813, 3.229, 20.744], [-11.147, 0.307, 20.848], [-9.903, -1.091, 22.376], [-8.391, 1.854, 22.367], [-7.703, -0.337, 21.591], [-4.888, 2.578, 21.933], [-7.008, 3.26, 20.975], [-5.388, 0.327, 21.155], [-4.376, -1.076, 22.876], [-2.754, 1.855, 22.887], [-2.194, -0.359, 22.043], [0.613, 2.571, 21.952], [-1.626, 3.247, 21.275], [-0.011, 0.331, 21.238], [0.238, -0.022, 18.284], [-3.354, 2.908, 18.536], [-6.694, 0.018, 18.332], [-10.071, 2.938, 18.493], [-13.525, 0.018, 18.435], [-16.7, 2.97, 18.324], [-20.149, -0.018, 18.544], [-23.459, 2.97, 18.199], [-26.89, -0.02, 18.334], [-30.259, 2.894, 18.257], [-3.77, -0.019, 17.824], [-7.182, 2.94, 17.884], [-10.601, 0.003, 17.843], [-13.822, 2.937, 17.864], [-17.283, 0.043, 17.814], [-20.553, 2.905, 17.917], [-23.986, 0.055, 17.902], [-27.363, 2.906, 17.925], [-30.709, -0.021, 18.013], [-0.444, 2.904, 17.845], [-1.534, 5.845, 15.789], [-4.919, 2.922, 15.789], [-8.304, 5.845, 15.789], [-11.688, 2.922, 15.789], [-15.073, 5.845, 15.789], [-18.458, 2.922, 15.789], [-21.843, 5.845, 15.789], [-25.228, 2.922, 15.789], [-28.613, 5.845, 15.789], [-31.998, 2.922, 15.789], [-5.302, 5.846, 15.159], [-8.688, 2.922, 15.159], [-12.072, 5.846, 15.159], [-15.457, 2.922, 15.159], [-18.842, 5.846, 15.159], [-22.227, 2.922, 15.159], [-25.612, 5.846, 15.159], [-28.997, 2.922, 15.159], [-32.382, 5.846, 15.159], [-1.918, 2.922, 15.159], [-3.067, 5.844, 13.039], [-6.452, 2.921, 13.039], [-9.837, 5.844, 13.039], [-13.222, 2.921, 13.039], [-16.607, 5.844, 13.039], [-19.992, 2.921, 13.039], [-23.377, 5.844, 13.039], [-26.762, 2.921, 13.039], [-30.147, 5.844, 13.039], [-33.532, 2.921, 13.039], [-6.836, 5.845, 12.429], [-10.221, 2.921, 12.429], [-13.606, 5.845, 12.429], [-16.991, 2.921, 12.429], [-20.376, 5.845, 12.429], [-23.761, 2.921, 12.429], [-27.146, 5.845, 12.429], [-30.531, 2.921, 12.429], [-0.066, 5.845, 12.429], [-3.451, 2.921, 12.429], [-4.601, 5.843, 10.274], [-7.986, 2.92, 10.274], [-11.371, 5.843, 10.274], [-14.756, 2.92, 10.274], [-18.141, 5.843, 10.274], [-21.526, 2.92, 10.274], [-24.911, 5.843, 10.274], [-28.296, 2.92, 10.274], [-31.68, 5.843, 10.274], [-1.216, 2.92, 10.274], [-8.37, 5.844, 9.656], [-11.755, 2.92, 9.656], [-15.14, 5.844, 9.656], [-18.525, 2.92, 9.656], [-21.91, 5.844, 9.656], [-25.295, 2.92, 9.656], [-28.68, 5.844, 9.656], [-32.064, 2.92, 9.656], [-1.6, 5.844, 9.656], [-4.985, 2.92, 9.656], [-6.135, 5.842, 7.609], [-9.52, 2.919, 7.609], [-12.905, 5.842, 7.609], [-16.29, 2.919, 7.609], [-19.674, 5.842, 7.609], [-23.059, 2.919, 7.609], [-26.444, 5.842, 7.609], [-29.829, 2.919, 7.609], [-33.214, 5.842, 7.609], [-2.75, 2.919, 7.609], [-9.904, 5.842, 7.081], [-13.288, 2.919, 7.081], [-16.674, 5.842, 7.081], [-20.058, 2.919, 7.081], [-23.443, 5.842, 7.081], [-26.828, 2.919, 7.081], [-30.213, 5.842, 7.081], [-33.598, 2.919, 7.081], [-3.134, 5.842, 7.081], [-6.519, 2.919, 7.081]]}}], "notes_on_the_results": {"known_limit": "For monolayer PdSe₂ on Sn(101), the barriers depend on where in the sheet its HSE06 edges are lined up. If r²SCAN+rVV10's potential is read at the face that is away from the contact, in place of the innermost atoms, the electron barrier is about 0.18 eV higher, and the hole barrier as much lower, which is 8% of the sheet's gap. Which reading is the better is untested here, so that is an uncertainty, and not a correction. Both come from the same runs of our DFT code, and differ because the contact doesn't shift the potential evenly through the sheet.", "notes": ["in the first cell, the atoms of the sheet's lowest plane lie from 2.34 to 3.05 Å over the contact's top plane, and the barriers are means over places that differ by up to 0.26 eV", "in the second cell, the atoms of the sheet's lowest plane lie from 2.32 to 2.90 Å over the contact's top plane, and the barriers are means over places that differ by up to 0.22 eV"]}, "run_times": ["starting structure from the learned potential PET-MAD, 2 runs (116 to 136 atoms): 84 to 85 s each on 16 vCPUs (AMD EPYC).", "r²SCAN+rVV10 relaxation in our DFT code, 2 runs (116 to 136 atoms): 2,662 to 2,923 s each on 60 vCPUs (AMD EPYC).", "r²SCAN+rVV10 single point in our DFT code, 2 runs (116 to 136 atoms): 424 to 471 s each on 60 vCPUs (AMD EPYC).", "r²SCAN+rVV10 single points on the whole and its two parts in our DFT code, 2 runs (116 to 136 atoms): 687 to 778 s each on 60 vCPUs (AMD EPYC)."]}